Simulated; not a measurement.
{"material": "amorphous SiO₂/largely crystalline HfO₂ with an oxide layer of 75% Ga and 25% W", "family": "dipole layers between amorphous silica and largely crystalline hafnia", "design": {"dopant": "W", "codopant": "Ga", "share": 75}, "added_cations_1e14_per_cm2": {"Ga": 5.44, "W": 1.81}, "method": "Learned potentials made this structure. NEP89 quenched the two films, and PET-MAD relaxed them, and then, with every mass set to 25 u, melted the middle of the stack at 5000 K, held it at 3200 K for 4.5 ps, cooled it to 1400 K in 9 ps and then to 100 K, and relaxed it. r²SCAN at 500 eV (PAW, Γ point, dipole correction) then relaxed it for up to 12 steps, towards 0.12 eV/Å. Atoms tagged 0 stayed where the potentials put them, and those tagged 2 moved as one body. The undoped stacks' and crystalline oxides' values were calculated beforehand in the DFT code, with the same PAW files. A threshold shift is the vacuum step of a blank, which is the same stack with a layer of HfO₂, less this stack's.", "check_against_measurements": "This method missed its check: for six elements, differences between mean shifts were 0.32 V off, where 0.25 was allowed and predicting no change gives 0.44. That supports a large change's direction, and not its size. The other quantities are unchecked. No measured shift was compared for Ga. No measured shift was compared for W.", "limits": "There is no silicon channel, gate metal or fixed charge, and the layer was put at the interface by hand. The potentials have no explicit long-range electrostatics. PET-MAD's energies favour large dipoles more than r²SCAN's do, so it probably exaggerates differences between layers. The slab's free faces can set its gap. The melt's height is fixed by an assumed volume for each oxide, which the added thickness mostly repeats.", "note": "This is one small glass. Its step scatters from glass to glass by 0.6 to 1.2 V, depending on the layer, so only the mean of many is a prediction. A state's shares are as the DFT code divides it among the atoms, and another division would give other shares.", "zero_of_the_shifts": "The blank only adds HfO₂ to HfO₂, which should shift nothing, yet its vacuum step lies 0.26 ± 0.05 V from that of the stack with no layer, for an unknown cause. So the zero of these shifts is unsure by about that much, and those from the blank were mostly more negative than the measured ones.", "threshold_shift_of_all_cells_V": {"mean": 0.185, "standard_error": 0.071, "cells": 127, "mean_from_the_stack_with_no_layer": 0.453}, "r2SCAN": {"vacuum_step_hafnia_less_silica_eV": -1.982, "slab_gap_eV": 3.557, "highest_filled_state_shares": {"O": 0.94, "Si": 0.0, "Hf": 0.06, "Ga": 0.0, "W": 0.0}, "lowest_empty_state_shares": {"O": 0.4, "Si": 0.0, "Hf": 0.04, "Ga": 0.02, "W": 0.54}, "threshold_shift_V": 0.462, "largest_force_left_eV_per_angstrom": 0.118, "dopants": {"Ga": {"effective_coordination_number": 4.02, "oxygen_bond_angstrom": 1.846, "share_of_its_oxygens_on_Si": 0.48, "share_of_its_oxygens_on_Hf": 0.52}, "W": {"effective_coordination_number": 4.23, "oxygen_bond_angstrom": 1.825, "share_of_its_oxygens_on_Si": 0.33, "share_of_its_oxygens_on_Hf": 0.22}}, "Si_O_Si_bridges": 41, "oxygens_on_one_Si": 14, "O_O_bonds": 0}, "structure_from_the_learned_potentials": {"cell_angstrom": [10.5, 10.5, 29.0], "elements": "O Si O Si O O O Si O O Si Si O O Si Si O Si O Si O O O O O O Si O O Si Si O Si O O O O O O O O O Si O Si Si Si Si O O O O O O O O Si Si O O O O Si Si O O Si O O O O Si O O Hf O Hf O O O O O O O Hf Hf O Hf O O O O O O O O O O O Hf O Hf O O O Hf Hf O Hf O Hf O O O O Hf O O O O O Hf Hf Hf O Hf O Hf O O O O O Hf Hf O Hf Hf Hf O Hf O Hf O O O O O Ga O O Ga O O W Ga O W O O Ga O Ga O O O Ga", "tags": "10011010111001110001011000111001110010000001100101111000100010110011111012112111111111122212211122222221211122212221212122211111222121122221112211111111111111111111111", "positions_angstrom": [[5.716, 1.048, 12.21], [8.084, 5.656, 6.534], [2.458, 1.23, 7.731], [1.402, 2.128, 10.943], [4.17, 6.098, 9.842], [4.621, 7.228, 5.44], [2.209, 3.015, 9.85], [8.967, 0.831, 7.119], [3.857, 7.31, 12.419], [7.239, 5.408, 14.669], [2.387, 1.857, 13.728], [7.81, 8.662, 6.736], [7.625, 8.585, 8.369], [8.357, 6.919, 10.47], [2.144, 7.035, 12.29], [6.626, 9.243, 9.491], [8.011, 5.58, 8.163], [2.859, 3.557, 5.702], [8.404, 7.239, 6.208], [7.993, 7.014, 12.052], [5.014, 1.647, 7.177], [0.675, 6.764, 15.599], [0.042, 2.75, 11.558], [6.356, 9.006, 6.104], [0.539, 3.223, 7.899], [4.599, 8.04, 7.903], [6.308, 2.216, 11.216], [9.201, 4.515, 10.285], [6.488, 2.877, 14.855], [5.016, 5.669, 5.854], [3.93, 6.607, 8.329], [5.838, 8.299, 10.467], [1.243, 7.376, 9.189], [1.94, 5.674, 13.116], [9.648, 1.973, 6.17], [4.716, 5.544, 7.432], [1.138, 0.725, 10.246], [10.43, 6.488, 8.887], [6.643, 5.344, 5.77], [5.637, 10.237, 8.693], [2.336, 6.854, 8.087], [2.965, 3.714, 7.313], [6.07, 1.26, 8.324], [7.909, 2.336, 10.992], [4.294, 8.12, 13.852], [10.417, 3.417, 6.38], [4.815, 8.59, 6.374], [8.492, 9.868, 11.631], [9.85, 0.458, 8.413], [9.824, 9.494, 10.795], [4.909, 9.212, 16.607], [2.436, 1.822, 12.139], [1.709, 7.087, 10.745], [3.967, 4.629, 5.107], [7.546, 1.38, 7.677], [0.984, 8.976, 8.979], [5.061, 0.562, 13.611], [3.644, 0.997, 6.589], [3.87, 9.921, 6.158], [9.304, 4.615, 6.15], [5.835, 3.545, 12.1], [1.226, 3.705, 5.398], [9.012, 5.874, 9.423], [9.045, 3.392, 11.44], [8.76, 9.914, 6.331], [3.258, 1.998, 5.342], [0.133, 10.176, 9.579], [7.467, 10.285, 10.445], [5.77, 2.141, 9.686], [8.506, 3.858, 12.899], [7.861, 8.593, 12.408], [2.073, 2.758, 8.265], [0.349, 2.595, 17.742], [3.257, 9.141, 22.072], [10.064, 1.53, 19.57], [9.229, 6.527, 12.966], [1.504, 8.027, 22.357], [10.197, 8.341, 18.373], [3.542, 9.956, 19.142], [3.621, 4.672, 19.083], [1.185, 0.262, 19.305], [9.22, 1.609, 15.392], [5.032, 2.234, 20.178], [5.794, 7.804, 14.327], [3.055, 1.261, 19.769], [3.135, 6.437, 19.803], [6.237, 0.312, 14.735], [10.255, 0.114, 23.46], [8.504, 4.211, 23.886], [5.002, 4.211, 23.893], [6.272, 2.147, 17.791], [8.506, 1.406, 23.835], [1.507, 9.465, 23.884], [4.985, 7.393, 20.168], [8.79, 5.486, 19.361], [2.015, 4.443, 16.418], [10.254, 9.141, 22.07], [8.503, 9.463, 23.886], [5.004, 6.654, 23.836], [3.256, 5.361, 23.462], [10.252, 1.364, 21.875], [3.257, 0.11, 23.462], [1.502, 6.655, 23.829], [1.566, 7.871, 20.244], [1.5, 1.407, 23.832], [7.006, 1.397, 19.679], [10.158, 6.762, 19.758], [1.477, 2.648, 20.171], [6.755, 0.112, 23.462], [3.257, 3.891, 22.071], [8.503, 2.776, 22.36], [8.448, 7.894, 20.265], [6.751, 3.892, 22.072], [3.256, 1.364, 21.88], [5.005, 9.462, 23.889], [1.875, 3.882, 18.326], [6.749, 6.615, 21.88], [3.197, 7.58, 18.188], [6.752, 9.143, 22.07], [3.143, 7.633, 14.884], [10.254, 6.614, 21.876], [8.503, 8.027, 22.36], [6.753, 5.36, 23.464], [8.28, 9.28, 18.587], [6.157, 4.737, 18.932], [1.699, 9.016, 18.453], [8.754, 0.04, 20.132], [7.406, 1.309, 16.294], [1.507, 4.213, 23.886], [3.256, 6.614, 21.878], [5.008, 1.405, 23.838], [8.511, 2.673, 20.243], [8.506, 6.652, 23.83], [0.377, 2.859, 15.742], [6.985, 6.277, 19.689], [10.256, 3.889, 22.071], [5.004, 8.024, 22.361], [1.506, 2.776, 22.358], [10.256, 5.361, 23.459], [8.555, 1.037, 18.03], [5.017, 8.709, 18.433], [7.716, 9.742, 16.524], [5.004, 2.774, 22.362], [6.753, 1.366, 21.878], [4.498, 4.784, 14.356], [3.352, 2.383, 18.148], [6.565, 6.147, 12.207], [1.706, 9.312, 16.465], [9.038, 5.176, 14.093], [1.128, 1.047, 14.427], [4.227, 9.683, 13.417], [5.21, 6.775, 11.104], [1.893, 3.289, 14.29], [10.137, 9.157, 14.772], [1.224, 8.271, 15.026], [6.335, 9.041, 15.529], [3.904, 1.56, 14.209], [6.145, 4.274, 13.831], [9.844, 4.39, 15.445], [6.381, 10.065, 19.164], [5.005, 3.388, 18.606], [6.872, 7.684, 18.22], [2.598, 4.988, 14.689], [1.228, 5.528, 19.281], [8.853, 0.486, 12.73], [1.468, 8.282, 13.096], [9.88, 0.338, 14.171]]}, "structure_after_r2SCAN": {"cell_angstrom": [10.5, 10.5, 29.0], "elements": "O Si O Si O O O Si O O Si Si O O Si Si O Si O Si O O O O O O Si O O Si Si O Si O O O O O O O O O Si O Si Si Si Si O O O O O O O O Si Si O O O O Si Si O O Si O O O O Si O O Hf O Hf O O O O O O O Hf Hf O Hf O O O O O O O O O O O Hf O Hf O O O Hf Hf O Hf O Hf O O O O Hf O O O O O Hf Hf Hf O Hf O Hf O O O O O Hf Hf O Hf Hf Hf O Hf O Hf O O O O O Ga O O Ga O O W Ga O W O O Ga O Ga O O O Ga", "tags": "10011010111001110001011000111001110010000001100101111000100010110011111012112111111111122212211122222221211122212221212122211111222121122221112211111111111111111111111", "positions_angstrom": [[5.788, 1.137, 12.095], [8.084, 5.656, 6.534], [2.458, 1.23, 7.731], [1.434, 2.162, 10.945], [4.209, 6.105, 9.84], [4.621, 7.228, 5.44], [2.213, 3.047, 9.838], [8.967, 0.831, 7.119], [3.962, 7.382, 12.381], [7.434, 5.535, 14.643], [2.575, 1.952, 13.653], [7.81, 8.662, 6.736], [7.625, 8.585, 8.369], [8.344, 6.95, 10.424], [2.25, 7.137, 12.235], [6.649, 9.266, 9.489], [8.011, 5.58, 8.163], [2.859, 3.557, 5.702], [8.404, 7.239, 6.208], [8.063, 7.1, 12.011], [5.014, 1.647, 7.177], [0.764, 7.02, 15.635], [0.11, 2.822, 11.622], [6.356, 9.006, 6.104], [0.539, 3.223, 7.899], [4.599, 8.04, 7.903], [6.385, 2.317, 11.142], [9.274, 4.549, 10.258], [6.658, 3.011, 14.691], [5.016, 5.669, 5.854], [3.93, 6.607, 8.329], [5.89, 8.326, 10.49], [1.244, 7.383, 9.176], [2.02, 5.784, 13.062], [9.648, 1.973, 6.17], [4.716, 5.544, 7.432], [1.1, 0.766, 10.267], [10.43, 6.488, 8.887], [6.643, 5.344, 5.77], [5.637, 10.237, 8.693], [2.336, 6.854, 8.087], [2.965, 3.714, 7.313], [6.07, 1.26, 8.324], [7.994, 2.389, 10.958], [4.442, 8.201, 13.804], [10.417, 3.417, 6.38], [4.815, 8.59, 6.374], [8.53, 9.924, 11.602], [9.85, 0.458, 8.413], [9.842, 9.478, 10.778], [5.16, 9.506, 16.418], [2.543, 1.852, 12.07], [1.766, 7.133, 10.711], [3.967, 4.629, 5.107], [7.546, 1.38, 7.677], [0.984, 8.976, 8.979], [5.211, 0.644, 13.512], [3.644, 0.997, 6.589], [3.87, 9.921, 6.158], [9.304, 4.615, 6.15], [5.943, 3.663, 11.989], [1.226, 3.705, 5.398], [9.017, 5.894, 9.405], [9.111, 3.452, 11.42], [8.76, 9.914, 6.331], [3.258, 1.998, 5.342], [0.145, 10.186, 9.572], [7.504, 10.322, 10.413], [5.821, 2.209, 9.634], [8.538, 4.019, 12.839], [7.888, 8.665, 12.397], [2.073, 2.758, 8.265], [0.617, 2.844, 17.582], [3.569, 9.433, 21.847], [10.356, 1.801, 19.355], [9.362, 6.651, 12.849], [1.817, 8.319, 22.133], [10.501, 8.645, 18.174], [3.845, 10.257, 18.931], [3.906, 4.956, 18.86], [1.495, 0.559, 19.11], [9.41, 1.845, 15.204], [5.332, 2.538, 19.968], [5.934, 7.88, 14.289], [3.354, 1.555, 19.554], [3.439, 6.722, 19.583], [6.46, 0.442, 14.551], [10.568, 0.406, 23.236], [8.816, 4.503, 23.662], [5.315, 4.503, 23.669], [6.537, 2.424, 17.588], [8.819, 1.697, 23.611], [1.819, 9.757, 23.66], [5.293, 7.679, 19.954], [9.092, 5.791, 19.124], [2.262, 4.705, 16.258], [10.566, 9.433, 21.846], [8.816, 9.755, 23.662], [5.317, 6.946, 23.612], [3.568, 5.653, 23.238], [10.564, 1.656, 21.651], [3.569, 0.402, 23.238], [1.814, 6.947, 23.605], [1.873, 8.164, 20.028], [1.813, 1.699, 23.608], [7.309, 1.68, 19.459], [10.462, 7.057, 19.53], [1.787, 2.942, 19.969], [7.067, 0.404, 23.238], [3.57, 4.183, 21.847], [8.815, 3.068, 22.136], [8.746, 8.185, 20.047], [7.063, 4.184, 21.848], [3.569, 1.656, 21.656], [5.318, 9.754, 23.665], [2.149, 4.159, 18.143], [7.062, 6.907, 21.656], [3.498, 7.873, 17.988], [7.065, 9.435, 21.846], [3.274, 7.71, 14.821], [10.567, 6.905, 21.652], [8.816, 8.319, 22.136], [7.066, 5.652, 23.24], [8.577, 9.558, 18.36], [6.437, 5.035, 18.718], [2.01, 9.318, 18.261], [9.047, 0.327, 19.913], [7.594, 1.525, 16.079], [1.82, 4.505, 23.662], [3.568, 6.906, 21.654], [5.32, 1.697, 23.614], [8.819, 2.959, 20.022], [8.818, 6.944, 23.606], [0.608, 3.015, 15.592], [7.289, 6.562, 19.458], [10.568, 4.181, 21.846], [5.317, 8.316, 22.137], [1.819, 3.067, 22.134], [10.568, 5.653, 23.235], [8.808, 1.285, 17.808], [5.316, 9.0, 18.239], [7.97, 9.966, 16.318], [5.316, 3.066, 22.138], [7.066, 1.658, 21.654], [4.715, 4.969, 14.2], [3.635, 2.661, 17.93], [6.656, 6.19, 12.212], [1.961, 9.579, 16.275], [9.198, 5.34, 14.02], [1.288, 1.2, 14.353], [4.392, 9.755, 13.346], [5.275, 6.784, 11.077], [2.164, 3.411, 14.196], [10.31, 9.344, 14.669], [1.382, 8.445, 14.941], [6.589, 9.188, 15.363], [4.073, 1.63, 14.145], [6.363, 4.448, 13.689], [10.126, 4.566, 15.28], [6.678, 10.345, 18.966], [5.29, 3.68, 18.386], [7.164, 7.964, 17.989], [2.848, 5.141, 14.552], [1.531, 5.811, 19.1], [8.928, 0.564, 12.662], [1.61, 8.415, 13.013], [10.037, 0.51, 14.046]]}, "run_times": ["melt and quench of 2 cells with the learned potential PET-MAD, 64 runs (167 atoms): 2,090 to 6,713 s each on 4 vCPUs (AMD EPYC, Intel Xeon).", "r²SCAN relaxation, 127 runs (167 atoms): 114 to 1,337 s each on 16 vCPUs (AMD EPYC, Intel Xeon).", "HSE06 single point, 4 runs (167 atoms): 432 to 1,443 s each on 16 vCPUs (AMD EPYC, Intel Xeon)."]}